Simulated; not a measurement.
{"formula": "Sr4AlMoO8", "space_group": "Cmmm", "property": "relaxed structure and formation energy", "method": {"name": "r²SCAN+U (U = 2.7 eV on Mo)", "program": "dft", "known_error": "On oxides and halides with a U in our tests, it missed measured formation enthalpies by 0.03 eV per atom and volumes by 1% on average. Its competing phases and elements may have used any of our builds. Put on one zero, their energies agreed within 0.13 meV per atom in nine of ten, but about one magnetic run in fifty ended in another state."}, "notes": ["The hull is built from a list of measured and predicted phases of these elements, in the same method. Most of those were relaxed by a learned potential and then loosely by DFT, which in a few left the potential's cell as it was.", "The energies of the metals with a U, and of O₂, F₂ and Cl₂, each have a shift that is fitted to measured formation enthalpies.", "A label such as Sr1 counts that element's sites, in the structure's order.", "The formation energy is relative to fcc Sr (ferromagnetic in r²SCAN, unlike the real metal; the moments lower that metal by about 8 meV per Sr atom), fcc Al, Mo's fitted energy and O₂'s fitted energy.", "Our list of phases has no other structure of this formula, so none was compared.", "Its gap is called direct or indirect in the zone of the magnetic cell, which is twice as large as the crystal's primitive cell and folds its bands.", "The gap in r²SCAN+U may be too narrow, but a U on Mo or W can also open a gap in a crystal that is really a metal.", "r²SCAN+U can choose the wrong magnetic order, or give one to a crystal that really has none.", "A U can give moments to a compound with one d electron that really has none, as it does the metal SrVO₃, and VO₂, whose ions really pair."], "caution": "Some of these results are doubtful; see the notes after them.", "structure": {"cell": {"a": 5.4, "b": 12.677, "c": 5.459}, "sites": [["Sr", "4i", 0, 0.3502, 0], ["Sr", "4j", 0, 0.1453, 0.5], ["Al", "2a", 0, 0, 0], ["Mo", "2c", 0.5, 0, 0.5], ["O", "4i", 0, 0.1545, 0], ["O", "4j", 0, 0.3396, 0.5], ["O", "8o", 0.25, 0, 0.2459]], "relaxed_in": "r²SCAN+U (U = 2.7 eV on Mo)", "before_relaxation": {"source": "a guess, made by putting other elements into another crystal's structure, and relaxing or resizing it with learned potentials", "space_group": "Cmmm", "cell": {"a": 5.432, "b": 12.617, "c": 5.429}, "sites": [["Sr", "4i", 0, 0.3519, 0], ["Sr", "4j", 0, 0.1443, 0.5], ["Al", "2a", 0, 0, 0], ["Mo", "2c", 0.5, 0, 0.5], ["O", "4i", 0, 0.1545, 0], ["O", "4j", 0, 0.3415, 0.5], ["O", "8o", 0.2481, 0, 0.2481]]}}, "values": {"formation_energy_eV_per_atom": -3.015, "energy_above_hull_meV_per_atom": 0, "band_gap_eV": 1.06, "gap_is_direct": true, "least_direct_gap_eV": 1.06, "density_g_per_cm3": 5.34, "volume_Å3_per_atom": 13.35, "magnetic_order": "antiferromagnetic", "kind_of_order_is_decided_in_this_method": true, "net_moment_μB_per_formula_unit": 0.0, "dimensions_of_bonding": 3, "is_polar": false, "nearest_neighbours_Å": {"Al–O": 1.9, "Mo–O": 1.94, "Sr–O": 2.46}, "neighbours": {"Sr1 and Sr2": "9 O at 2.46 to 2.73 Å", "Al": "6 O (4 at 1.90 and 2 at 1.96 Å) [AlO₆ octahedron]", "Mo": "6 O (4 at 1.94 and 2 at 2.03 Å) [MoO₆ octahedron]", "O1": "1 Al at 1.96 Å and 5 Sr (1 at 2.48, 2 at 2.70 and 2 at 2.73 Å)", "O2": "1 Mo at 2.03 Å and 5 Sr (1 at 2.46, 2 at 2.71 and 2 at 2.73 Å)", "O3": "1 Al at 1.90 Å, 1 Mo at 1.94 Å (Al–O–Mo 179°) and 4 Sr (2 at 2.67 and 2 at 2.69 Å)"}, "shortest_distances_of_other_pairs_Å": {"Sr–Mo": 3.27, "Sr–Al": 3.29, "Sr–Sr": 3.68, "Al–Mo": 3.84}, "lowest_mixture_of_other_formulas": [{"formula": "Sr10Al6O19", "space_group": "C2/c", "share_of_atoms": 0.417, "formation_energy_eV_per_atom": -3.28, "structure_is_from": "the Materials Project"}, {"formula": "Sr3MoO6", "space_group": "P1", "share_of_atoms": 0.357, "formation_energy_eV_per_atom": -2.848, "structure_is_by_analogy": true}, {"formula": "Sr4Mo3O10", "space_group": "Pbca", "share_of_atoms": 0.202, "formation_energy_eV_per_atom": -2.695, "structure_is_by_analogy": true}, {"formula": "SrO", "space_group": "Fm-3m", "share_of_atoms": 0.024, "formation_energy_eV_per_atom": -3.05, "structure_is_from": "the Materials Project"}], "energy_above_that_mixture_meV_per_atom": -13}, "notes_on_the_results": {"notes": ["A learned potential took the relaxation's first steps, and DFT finished it. Its relaxation looked for no distortion of lower symmetry, except any that an order of spins or orbitals brings. A separate calculation of its harmonic phonons, in the same method, gave an imaginary mode. That may mean that the crystal would distort at 0 K, but in a metal or a magnet it can also be only an error of that calculation. These values are for the structure as given.", "Through its 9 O, Sr1 shares faces with 5 Sr, 2 Al and 2 Mo, edges with 4 Sr, and corners with 8 Sr and 1 Al. Through its 9 O, Sr2 shares faces with 5 Sr, 2 Al and 2 Mo, edges with 4 Sr, and corners with 8 Sr and 1 Mo. Through its 6 O, Al shares faces with 8 Sr, and corners with 2 Sr and 4 Mo. Through its 6 O, Mo shares faces with 8 Sr, and corners with 2 Sr and 4 Al.", "The relaxed crystal is itself among the listed phases, one built by analogy with a form of Sr₄FeMoO₈.", "Occupations of the d shells' natural orbitals, out of 1 for each spin, with U = 2.7 eV on Mo: Mo, majority 0.98, 0.39 × 2, 0.35, 0.34 and minority 0.38 × 2, 0.32, 0.31, 0.26.", "The electrons with a U may settle in several states, and this is the lowest that a search found in this cell."]}, "run_times": {"relaxation_and_ground_state": ["The learned potential PET-MAD, first guess at the structure, which DFT may not use (14 atoms): 16 s on 4 vCPUs (AMD EPYC).", "r²SCAN+U single point, 9 runs: from 11 s (14 atoms, 72 k-points, light settings) to 21 s (28 atoms, 36 k-points, spin-polarised, light settings) on 4 vCPUs (AMD EPYC), summing to 2.4 min.", "r²SCAN+U single point, 8 runs (spin-polarised): from 7 s (28 atoms, 36 k-points, light settings) to 18 s (28 atoms, 135 k-points) on 16 vCPUs (AMD EPYC), summing to 91 s.", "r²SCAN+U search for the lowest filling of the orbitals, 2 runs (spin-polarised, light settings): 17 s (28 atoms, 16 k-points) and 87 s (14 atoms, 3×3×3 k-mesh) on 4 vCPUs (AMD EPYC).", "r²SCAN+U relaxation (14 atoms, 120 k-points, spin-polarised, 6 steps): 14 s on 16 vCPUs (AMD EPYC).", "r²SCAN+U single point with band energies, 2 runs (28 atoms, 135 k-points, spin-polarised): 19 s (bands at 12 k-points) and 31 s (bands at 47 k-points) on 16 vCPUs (AMD EPYC).", "Together these used 59 vCPU-minutes."]}}